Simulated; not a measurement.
{"layers_of": "F", "formula": "F", "series": "Only the coverage changes.", "face": "Co(0001)", "about": "Part of a network of reactions for the thermal atomic layer deposition of Co on itself. The slab was cut from the crystal at rev-vdW-DF2's lattice (a = 2.478, c = 4.003 Å), and is 6.0 Å thick, with its lowest 50% of atoms held. It's a magnet in rev-vdW-DF2, with up to 1.7 μB on an atom, and the learned potentials that proposed its structures take no spin. In rev-vdW-DF2's tests of this slab with Cl, CO and an adatom, a finer k-mesh than the energies' moved an energy of adsorption by up to 0.02 eV (1.2%), a wider cell (where the site was the same) by 0.01 eV (0.7%), and more held layers by 0.02 eV (0.9%), where the percentages are of those energies' mean size. r²SCAN+rVV10 makes the clean slab a stronger magnet than rev-vdW-DF2 does (1.80 μB an atom against 1.67), and can stand apart on it: counted from CH₄ and H₂, it puts a C atom 0.67 eV higher, against at most 0.13 on the pure metals without spin.", "method": "Plane-wave PAW DFT in our DFT code. rev-vdW-DF2 made the structures and vibrations, from starts that learned potentials proposed, and r²SCAN+rVV10, optB88-vdW and RPBE are single points on those structures. optB88-vdW is close kin to rev-vdW-DF2, so their agreement shows little. RPBE has no dispersion, so it binds large fragments too weakly, to the slab and to each other. A star marks what is adsorbed. Energies are electronic, with no zero-point energy unless they say so. PET-MAD ran with D3 dispersion. The slab is Co64, with its lowest 32 atoms held, in a cell of 0.85 nm² by 20 Å, with a dipole correction. Its k-mesh is 2×2 shifted for structures and 3×3 shifted for energies, which are extrapolated from a Gaussian smearing of 0.2 eV. Each energy had a search for lower electronic states. rev-vdW-DF2's also tested for a magnet, and the other methods have spin only where it found one. Each layer is the lowest that was found with every copy whole and touching the slab, and with no atom of the slab over about 1.8 Å from its site. It has to repeat with the cell, so an order that doesn't fit is missed. Copies may not come within bonding distance, of about 1.25 single bonds, except by metal, Si or B atoms, or as bare P. Nothing here tests a layer against breaking up, or against a compound of the film.", "known_errors": ["Against 9 binding energies of H, O and small molecules on Ru, Rh and Ir, derived from measurements, the mean absolute error was 0.33 eV (29% of the mean size) in rev-vdW-DF2, 0.49 (43%) in r²SCAN+rVV10, 0.33 (29%) in optB88-vdW and 0.29 (25%) in RPBE. In rev-vdW-DF2, all of them were too strong. RPBE's error is mostly that of NH₃ and two alkanes, which it binds too weakly or not at all. In rev-vdW-DF2, 7 differences between them of over 0.2 eV (0.61 on average) were 25% off, and 100% had the right sign. So rev-vdW-DF2 missed our pass mark (0.2 eV and 25%, with differences under 50% off and 85% right in sign). Trends between faces are barely tested. No measured case had a halogen, a precursor or a large ligand, or was on Mo or a compound.", "Against the 7 densest layers seen in vacuum on Ru and Rh, the mean absolute error was 0.10 of a layer (17% of the mean size) in rev-vdW-DF2, 0.14 (23%) in r²SCAN+rVV10, 0.10 (17%) in optB88-vdW and 0.08 (14%) in RPBE. Ours end where one more molecule binds by under 30 kT, partly at assumed temperatures, and Cl's and Br's were 56% and 31% too dense in rev-vdW-DF2, though slow sticking may limit the measured ones. Against 2 measured falls of binding with coverage on Ru, the mean absolute error was 0.18 eV (41% of the mean size) in rev-vdW-DF2, 0.15 (34%) in r²SCAN+rVV10, 0.18 (40%) in optB88-vdW and 0.07 (16%) in RPBE. So rev-vdW-DF2 met our pass mark (20% in the layers, and 0.2 eV and 50% in the falls). No measured case was of a large ligand, or on Mo or a compound.", "For 42 random fragments and faces, a search twice as long from another seed differed by 0.010 eV a copy on average over 216 counts (4% of their mean change with coverage), and 0.24 at worst, where no atom of the slab had moved by over 0.8 Å. Where one had, it was 0.037 eV a copy on average over 69 counts (11% of their mean change with coverage), and 0.23 at worst.", "In 54 random cases with no spin in the narrower cells, VASP's r²SCAN+rVV10 gave the changes in a copy's mean energy with coverage within 0.011 eV of this program's on average (2.4% of their mean size), and 0.05 eV at worst."], "search": "At each count the learned potential PET-MAD began 64 to 96 relaxations, of ordered and random arrangements and of changes to the lowest. Another learned potential also ranked the lowest, with short anneals. DFT relaxed up to 6 of each count, and a lower one may exist.", "reaction": "½ F2(g) → F*", "how_to_read": "A further copy's energy is the mean for those added since the row before. Structures have z from the clean slab's highest atom. Only the last listed copy vibrates, with everything else still, and it needn't be a typical one.", "clean_face_in_rev-vdW-DF2": {"sides_Å": [[9.91, 0.0], [-4.96, 8.58]], "repeats_of_its_smallest_cell": 16, "work_function_eV": 5.21, "highest_atoms_Å": "Co 0.00 1.43 -1.94; Co -1.24 3.57 -1.94; Co -2.48 5.72 -1.94; Co -3.72 7.87 -1.94; Co 2.48 1.43 -1.94; Co 1.24 3.57 -1.94; Co 0.00 5.72 -1.94; Co -1.24 7.87 -1.94; Co 4.96 1.43 -1.94; Co 3.72 3.57 -1.94; Co 2.48 5.72 -1.94; Co 1.24 7.87 -1.94; Co 7.44 1.43 -1.94; Co 6.20 3.58 -1.94; Co 4.96 5.72 -1.94; Co 3.72 7.87 -1.94; Co 1.24 0.71 0.00; Co 0.00 2.86 0.00; Co -1.24 5.01 0.00; Co -2.48 7.15 0.00; Co 3.72 0.72 0.00; Co 2.47 2.86 0.00; Co 1.24 5.01 0.00; Co 0.00 7.15 0.00; Co 6.19 0.71 0.00; Co 4.95 2.86 0.00; Co 3.72 5.01 0.00; Co 2.48 7.15 0.00; Co 8.67 0.71 0.00; Co 7.43 2.86 0.00; Co 6.19 5.01 0.00; Co 4.95 7.15 0.00"}, "layers": [{"copies": 1, "per_nm²": 1.2, "each_further_copy_eV": {"rev-vdW-DF2": -3.17, "r²SCAN+rVV10": -3.48, "optB88-vdW": -3.22, "RPBE": -2.81, "range": "0.67 eV, 21% of their mean size (0.31 eV without RPBE)", "signs": "agree"}, "in_rev-vdW-DF2": {"copies_by_their_bonds": {"F to 3 Co": 1}, "bonds_to_the_slab_Å": {"F–Co": "2.06 to 2.07"}, "mean_bader_charge_e": -0.68, "work_function_eV": 5.33, "moment_of_the_cell_μB": {"clean": 106.89, "with_it": 107.15}, "largest_move_of_a_slab_atom_Å": 0.07, "the_last_copy's_wavenumbers_cm-1": "165 170 345", "structure_Å": "F 4.96 4.29 1.51"}}, {"copies": 4, "per_nm²": 4.7, "each_further_copy_eV": {"rev-vdW-DF2": -3.21, "r²SCAN+rVV10": -3.78, "optB88-vdW": -3.26, "RPBE": -2.85, "range": "0.93 eV, 28% of their mean size (0.57 eV without RPBE)", "signs": "agree"}, "mean_of_all_copies_eV": {"rev-vdW-DF2": -3.2, "r²SCAN+rVV10": -3.7, "optB88-vdW": -3.25, "RPBE": -2.84}, "in_rev-vdW-DF2": {"copies_by_their_bonds": {"F to 3 Co": 4}, "bonds_to_the_slab_Å": {"F–Co": "1.99 to 2.12"}, "to_the_nearest_other_copy_Å": "2.70 to 4.17", "mean_bader_charge_e": -0.67, "work_function_eV": 5.74, "moment_of_the_cell_μB": {"clean": 106.89, "with_it": 108.48}, "largest_move_of_a_slab_atom_Å": 0.13, "the_last_copy's_wavenumbers_cm-1": "191 240 372", "structure_Å": "F 3.57 -0.66 1.48; F -4.94 5.73 1.46; F 7.58 1.54 1.48; F 1.34 7.76 1.49"}}, {"copies": 6, "per_nm²": 7.1, "each_further_copy_eV": {"rev-vdW-DF2": -3.15, "r²SCAN+rVV10": -3.54, "optB88-vdW": -3.2, "RPBE": -2.78, "range": "0.76 eV, 24% of their mean size (0.39 eV without RPBE)", "signs": "agree"}, "mean_of_all_copies_eV": {"rev-vdW-DF2": -3.18, "r²SCAN+rVV10": -3.65, "optB88-vdW": -3.23, "RPBE": -2.82}, "in_rev-vdW-DF2": {"copies_by_their_bonds": {"F to 3 Co": 6}, "bonds_to_the_slab_Å": {"F–Co": "2.02 to 2.11"}, "to_the_nearest_other_copy_Å": "2.74 to 3.56", "mean_bader_charge_e": -0.66, "work_function_eV": 6.06, "moment_of_the_cell_μB": {"clean": 106.89, "with_it": 109.34}, "largest_move_of_a_slab_atom_Å": 0.19, "the_last_copy's_wavenumbers_cm-1": "188 214 363", "structure_Å": "F 0.00 4.29 1.48; F -3.60 7.95 1.46; F 6.19 -0.95 1.49; F 4.78 1.53 1.49; F -2.28 1.56 1.49; F -4.97 5.58 1.46"}}, {"copies": 8, "per_nm²": 9.4, "each_further_copy_eV": {"rev-vdW-DF2": -2.97, "r²SCAN+rVV10": -3.37, "optB88-vdW": -3.02, "RPBE": -2.59, "range": "0.78 eV, 26% of their mean size (0.40 eV without RPBE)", "signs": "agree"}, "mean_of_all_copies_eV": {"rev-vdW-DF2": -3.13, "r²SCAN+rVV10": -3.58, "optB88-vdW": -3.18, "RPBE": -2.76}, "in_rev-vdW-DF2": {"copies_by_their_bonds": {"F to 3 Co": 8}, "bonds_to_the_slab_Å": {"F–Co": "1.96 to 2.10"}, "to_the_nearest_other_copy_Å": "2.71 to 2.95", "mean_bader_charge_e": -0.65, "work_function_eV": 6.51, "moment_of_the_cell_μB": {"clean": 106.89, "with_it": 110.2}, "largest_move_of_a_slab_atom_Å": 0.21, "the_last_copy's_wavenumbers_cm-1": "167 213 374", "structure_Å": "F 0.01 1.63 1.47; F 3.48 7.87 1.49; F -3.49 7.84 1.52; F 0.11 5.64 1.45; F 4.85 5.47 1.48; F 5.10 0.00 1.50; F -2.45 4.13 1.52; F 3.67 2.31 1.47"}}, {"copies": 10, "per_nm²": 11.8, "each_further_copy_eV": {"rev-vdW-DF2": -2.75, "r²SCAN+rVV10": -3.31, "optB88-vdW": -2.8, "RPBE": -2.32, "range": "0.99 eV, 35% of their mean size (0.56 eV without RPBE)", "signs": "agree"}, "mean_of_all_copies_eV": {"rev-vdW-DF2": -3.05, "r²SCAN+rVV10": -3.52, "optB88-vdW": -3.1, "RPBE": -2.67}, "in_rev-vdW-DF2": {"copies_by_their_bonds": {"F to 3 Co": 10}, "bonds_to_the_slab_Å": {"F–Co": "1.97 to 2.12"}, "to_the_nearest_other_copy_Å": "2.56 to 2.77", "mean_bader_charge_e": -0.63, "work_function_eV": 6.91, "moment_of_the_cell_μB": {"clean": 106.89, "with_it": 111.45}, "largest_move_of_a_slab_atom_Å": 0.25, "the_last_copy's_wavenumbers_cm-1": "229 255 395", "structure_Å": "F 9.74 1.36 1.46; F 1.21 7.86 1.43; F -3.69 7.70 1.44; F 2.20 4.29 1.54; F 2.73 1.44 1.48; F 6.22 2.05 1.51; F -1.22 6.45 1.51; F -1.28 3.67 1.44; F 5.15 4.39 1.50; F 3.68 6.63 1.52"}}, {"copies": 12, "per_nm²": 14.1, "each_further_copy_eV": {"rev-vdW-DF2": -2.49, "r²SCAN+rVV10": -3.34, "optB88-vdW": -2.53, "RPBE": -1.98, "range": "1.36 eV, 53% of their mean size (0.85 eV without RPBE)", "signs": "agree"}, "mean_of_all_copies_eV": {"rev-vdW-DF2": -2.96, "r²SCAN+rVV10": -3.49, "optB88-vdW": -3.01, "RPBE": -2.56}, "in_rev-vdW-DF2": {"copies_by_their_bonds": {"F to 3 Co": 12}, "bonds_to_the_slab_Å": {"F–Co": "1.94 to 2.08"}, "to_the_nearest_other_copy_Å": "2.42 to 2.66", "mean_bader_charge_e": -0.61, "work_function_eV": 7.17, "moment_of_the_cell_μB": {"clean": 106.89, "with_it": 113.09}, "largest_move_of_a_slab_atom_Å": 0.21, "the_last_copy's_wavenumbers_cm-1": "247 258 399", "structure_Å": "F 4.95 5.51 1.41; F 2.49 1.55 1.43; F -1.14 7.72 1.45; F 3.62 7.78 1.44; F 4.98 1.66 1.43; F -0.06 4.27 1.49; F 4.94 10.14 1.45; F 7.33 4.31 1.50; F -3.66 7.76 1.44; F 7.39 1.50 1.42; F 1.25 6.58 1.52; F 2.62 4.23 1.52"}}, {"copies": 13, "per_nm²": 15.3, "each_further_copy_eV": {"rev-vdW-DF2": -2.26, "r²SCAN+rVV10": -2.56, "optB88-vdW": -2.3, "RPBE": -1.8, "range": "0.76 eV, 34% of their mean size (0.30 eV without RPBE)", "signs": "agree"}, "mean_of_all_copies_eV": {"rev-vdW-DF2": -2.91, "r²SCAN+rVV10": -3.42, "optB88-vdW": -2.95, "RPBE": -2.5}, "in_rev-vdW-DF2": {"copies_by_their_bonds": {"F to 3 Co": 12, "F to 1 Co": 1}, "bonds_to_the_slab_Å": {"F–Co": "1.76 to 2.03"}, "to_the_nearest_other_copy_Å": "2.59 to 2.72", "mean_bader_charge_e": -0.6, "work_function_eV": 7.52, "moment_of_the_cell_μB": {"clean": 106.89, "with_it": 113.49}, "largest_move_of_a_slab_atom_Å": 0.18, "the_last_copy_is_bonded": "F to 3 Co", "the_last_copy's_wavenumbers_cm-1": "300 302 400", "structure_Å": "F 8.67 0.72 1.75; F 3.72 6.59 1.48; F 1.11 2.07 1.48; F -2.58 5.67 1.42; F 5.06 4.35 1.52; F 3.72 2.03 1.52; F -1.24 3.44 1.38; F 1.36 7.94 1.38; F 2.37 4.35 1.52; F 6.33 2.07 1.48; F 0.10 5.67 1.43; F -3.83 7.94 1.39; F -1.24 7.98 1.42"}}, {"copies": 16, "per_nm²": 18.8, "each_further_copy_eV": {"rev-vdW-DF2": -1.75, "r²SCAN+rVV10": -2.91, "optB88-vdW": -1.78, "RPBE": -1.14, "range": "1.77 eV, 93% of their mean size (1.16 eV without RPBE)", "signs": "agree"}, "mean_of_all_copies_eV": {"rev-vdW-DF2": -2.69, "r²SCAN+rVV10": -3.32, "optB88-vdW": -2.73, "RPBE": -2.24}, "in_rev-vdW-DF2": {"copies_by_their_bonds": {"F to 3 Co": 16}, "bonds_to_the_slab_Å": {"F–Co": "1.98"}, "to_the_nearest_other_copy_Å": "2.48", "mean_bader_charge_e": -0.58, "work_function_eV": 7.52, "moment_of_the_cell_μB": {"clean": 106.89, "with_it": 117.36}, "largest_move_of_a_slab_atom_Å": 0.06, "the_last_copy's_wavenumbers_cm-1": "368 369 407", "structure_Å": "F 6.20 7.87 1.43; F 0.00 5.72 1.43; F 3.72 3.58 1.43; F 7.44 1.43 1.43; F 9.92 1.43 1.43; F -1.24 7.87 1.43; F 2.48 5.72 1.43; F 6.20 3.58 1.43; F 4.96 5.72 1.43; F 8.68 3.58 1.43; F 2.48 1.43 1.43; F 1.24 7.87 1.43; F 1.24 3.58 1.43; F 4.96 1.43 1.43; F 3.72 7.87 1.43; F 7.44 5.72 1.43"}}, {"copies": 18, "per_nm²": 21.2, "each_further_copy_eV": {"rev-vdW-DF2": 6.69, "r²SCAN+rVV10": 9.52, "optB88-vdW": 6.68, "RPBE": 7.41, "range": "2.84 eV, 37% of their mean size (2.84 eV without RPBE)", "signs": "agree"}, "mean_of_all_copies_eV": {"rev-vdW-DF2": -1.65, "r²SCAN+rVV10": -1.9, "optB88-vdW": -1.69, "RPBE": -1.17}, "in_rev-vdW-DF2": {"copies_by_their_bonds": {"F to 1 Co": 16, "F to 3 Co": 2}, "bonds_to_the_slab_Å": {"F–Co": "1.71 to 1.81"}, "to_the_nearest_other_copy_Å": "2.15 to 2.55", "mean_bader_charge_e": -0.42, "work_function_eV": 9.15, "moment_of_the_cell_μB": {"clean": 106.89, "with_it": 106.54}, "largest_move_of_a_slab_atom_Å": 0.43, "the_last_copy_is_bonded": "F to 3 Co", "the_last_copy's_wavenumbers_cm-1": "354 507 636", "structure_Å": "F 4.04 4.97 1.90; F 2.67 2.61 1.90; F 2.62 7.08 1.67; F 0.14 2.78 1.67; F 5.04 2.81 1.73; F 0.01 7.23 1.73; F -1.30 4.96 1.73; F 5.15 6.90 1.90; F 1.56 0.68 1.90; F 6.33 4.93 1.71; F 3.85 0.64 1.71; F 9.82 0.05 0.64; F 7.44 2.94 1.73; F 8.33 0.91 1.93; F -2.39 7.10 1.73; F 6.13 0.67 1.73; F 0.90 5.20 1.93; F 2.39 4.34 0.64"}}], "denser_layers": "With 20 copies DFT's relaxations left no such layer: one of the slab's atoms left its site (1 start). ", "lower_structures": ["In rev-vdW-DF2, with 18 in the cell, a start in which one of the slab's atoms left its site ended 17.93 eV a cell lower, so that layer is at best metastable."], "whether_the_methods_agree_on_further_copies": {"margin_eV": 0.05, "on_each_member's_sign": {"agree": 9, "disagree": 0}, "on_each_pair's_order": {"agree": 31, "disagree": 1, "too_close_to_tell": 4}}, "doubts": ["Some of these results are doubtful; see the notes after them."], "notes_on_the_results": {"doubts": ["The layer of 18 changes the cell's moment by -0.3 μB in rev-vdW-DF2, but by +10.2 in r²SCAN+rVV10, so their magnetic states may differ."]}, "run_times": ["a search for a fragment's layers with the learned potential PET-MAD (84 atoms): 1,618 s on 16 vCPUs (AMD EPYC).", "anneals by molecular dynamics, and relaxations with a learned potential, and not DFT, 10 runs (65 to 84 atoms): 83 to 148 s each on one shared H100.", "relaxations with a learned potential, and not DFT, 10 runs (65 to 84 atoms): 1 to 4 s each on one shared H100.", "rev-vdW-DF2 relaxation of a slab in our DFT code, 37 runs (64 to 84 atoms): 80 to 2,948 s each on 16 vCPUs (AMD EPYC, Intel Xeon).", "rev-vdW-DF2 single point on a slab in our DFT code, with a search for lower electronic states, 11 runs (64 to 82 atoms): 115 to 460 s each on 16 vCPUs (AMD EPYC, Intel Xeon).", "r²SCAN+rVV10 single point on a slab in our DFT code, with a search for lower electronic states, 10 runs (64 to 82 atoms): 228 to 873 s each on 16 vCPUs (AMD EPYC, Intel Xeon).", "optB88-vdW single point on a slab in our DFT code, with a search for lower electronic states, 10 runs (64 to 82 atoms): 120 to 589 s each on 16 vCPUs (AMD EPYC, Intel Xeon).", "RPBE single point on a slab in our DFT code, with a search for lower electronic states, 10 runs (64 to 82 atoms): 101 to 286 s each on 16 vCPUs (AMD EPYC, Intel Xeon).", "rev-vdW-DF2 force constants of an adsorbate by finite differences in our DFT code, 9 runs (65 to 82 atoms): 124 to 390 s each on 16 vCPUs (AMD EPYC, Intel Xeon)."]}